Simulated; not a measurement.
{"formula": "LaY2Mg3Ir2Pt", "space_group": "Amm2", "property": "optical response and colour of a metal", "method": {"name": "r²SCAN", "program": "dft", "known_error": "In our tests on 21 metals, its reflectance near 633 nm missed the measured one by 4 percentage points in the median, but by 19 to 28 in copper, TiN and AuAl₂, and in an earlier test by 38 in VN."}, "notes": ["The spectrum is that of independent particles, without local fields or spin–orbit coupling. The free electrons' damping isn't calculated, but taken as 0.1 eV. The transitions between bands are smeared by 0.1 eV, and their lifetimes, which would smooth peaks and dips, are left out.", "A reflectance is a flat surface's at normal incidence, and the colour is that of its mirror reflection in daylight. They and ε are means over polarisations. The film is free-standing and has that mean ε, and the sunlight is AM1.5G. The sphere is far smaller than the wavelength, and a value for a range is a mean over photon energy.", "r²SCAN misplaces the f levels of La, so the transitions from or to them are unreliable.", "The lowest plasmon is taken as the first energy at which ε₁ rises through zero with an ε₂ under 2, or under 5 if that zero is sharp. The strongest peak of energy loss can lie far higher. Over 8 eV ε₁ often grazes zero, so the plasmon can be many eV wide, and another zero could have counted. Its energy hasn't been tested against measurement."], "values": {"unscreened_plasma_energy_of_free_electrons_eV": 2.85, "least_unscreened_plasma_energy_over_polarisations_eV": 2.34, "polarisation_of_plasmon_and_onset": "along a", "lowest_plasmon_eV": 12.24, "interband_onset_eV": null, "reflectance_percent": {"450 nm": 56, "550 nm": 54, "633 nm": 58, "650 nm": 58}, "permittivity_at_633_nm": {"ε1": -3.1, "ε2": 20}, "interband_ε2": {"0.5 eV": 65, "0.75 eV": 53, "1 eV": 42, "1.25 eV": 34, "1.5 eV": 26, "2 eV": 20, "3 eV": 13, "5 eV": 6.4}, "plasmonic_quality_−ε1/ε2_at_633_nm": 0.15, "colour_CIELAB": {"L*": 79, "a*": 2, "b*": -1, "C*": 2}, "sunlight_absorbed_by_an_opaque_piece_percent": 40, "daylight_through_a_10_nm_film_percent": 24, "width_of_hyperbolic_range_eV": 0.0, "absorption_of_a_small_sphere_in_water_um2_per_um3": {"400 to 700 nm": 16, "700 to 1350 nm": 4.9}, "mean_interband_ε2_from_800_to_2500_nm": 42}, "structure": {"cell": {"a": 4.056, "b": 12.721, "c": 7.435}, "sites": [["La", "2a", 0, 0, 0], ["Y", "4d", 0, 0.2072, 0.3723], ["Mg", "2b", 0.5, 0, 0.3398], ["Mg", "4e", 0.5, 0.1244, 0.6968], ["Ir", "4e", 0.5, 0.1691, 0.0766], ["Pt", "2a", 0, 0, 0.5714]], "relaxed_in": "r²SCAN", "starting_structure": "a calculated one from the Open Quantum Materials Database"}, "ground_state": {"method": "r²SCAN", "program": "dft", "energy_above_hull_meV_per_atom": 1, "magnetic_order": "none"}, "notes_on_the_results": {"notes": ["The free electrons' plasma energy is 2.85 eV (3.6 along a, 2.3 along b and 2.4 along c). The plasmon is given for light polarised along a, where the crystal conducts best. That polarisation's ε₁ first rises through zero at 1.28 eV, but with an ε₂ of 20 that is too damped to count as a plasmon. The lowest zero that is sharp, or has little loss, is the plasmon at 12.24 eV.", "For light polarised along a, the ε₂ of the transitions between bands is already over 1 at 0.3 eV, the lowest energy that is looked at, so no onset is given. A clear window, in which it stays under 1 just above the plasmon, is looked for only where the plasmon lies under 5 eV.", "At 633 nm, by axis, ε is 2.4 + 23i along a, −5.6 + 22i along b and −6.1 + 17i along c. Depending on the polarisation, it reflects 54% along a, 60% along b and 59% along c, a contrast of 6 points.", "The absorption of a small sphere of it in water has no strong, clear peak between 0.5 and 5 eV, but rises to 82 μm² per μm³ by 5 eV. The sphere's plasmon needs ε₁ near −3.5 and a small ε₂.", "From 1.29 eV to 2.49 eV, ε₁ is negative for one polarisation and positive for another, and that is the widest of several such stretches. But to count as hyperbolic it has to be larger in size than ε₂ in both, and no such range is 0.05 eV wide. Within that stretch it comes nearest at 1.44 eV, where ε is 5.0 + 22i along a, −6.5 + 32i along b and −12 + 29i along c."]}, "run_times": {"this_property": ["r²SCAN single point with independent-particle optics (9 atoms, 324 k-points, 152 bands, k·p interpolation between the k-points): 3.6 min on 4 vCPUs (AMD EPYC)."]}}